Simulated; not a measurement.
{"formula": "Gd5CoSb2", "space_group": "Pnma", "property": "electric field gradients and quadrupole couplings", "method": {"name": "r²SCAN+rVV10", "program": "dft", "known_error": "In our tests on 74 crystals, none a known magnet or with a U, 83 quadrupole couplings lay typically 10% from the measured ones, but small ones can be far off, and in four salts with nearly degenerate d orbitals Fe's Mössbauer splittings were mostly 1.6 to 3 times too large."}, "notes": ["The gradients are for atoms at rest. Vzz is the tensor's principal value of largest size. A coupling is the size of eQVzz/h, for the isotope's tabulated quadrupole moment Q (Stone, IAEA, INDC(NDS)-0833, 2021). A site's number counts its element's sites in the structure's order.", "Spin–orbit coupling is left out, which can move the gradients at and beside Gd and Sb. In our tests it moved some heavy elements' by next to nothing, and Bi's in Bi₂Se₃ by over half.", "The gradient at Gd1, Gd2, Gd3 and Gd4 is less sure than the known error says: in our tests on three metals, Gd's was 0.4 to 1.6 times the measured one.", "The gradients are those of the magnetic state, whose order, uneven filling of the orbitals or slight distortion can give a site a gradient or an asymmetry that the structure's symmetry forbids. Where it makes a site's atoms differ, the largest is given. An NQR line leaves out the hyperfine field of that order, which would split it.", "The remaining notes are on the crystal's structure and ground state.", "r²SCAN+rVV10 can give a metal moments that are too large, or that the real one lacks, and can choose the wrong order."], "caution": "Some of these results are doubtful; see the notes after them.", "values": {"sites": {"Gd1": {"Vzz_1e21_V_per_m2": 4.1, "asymmetry": 0.92, "isotope": "155Gd", "quadrupole_coupling_size_MHz": 126, "highest_NQR_line_MHz": 71.2}, "Gd2": {"Vzz_1e21_V_per_m2": -3.29, "asymmetry": 0.52, "isotope": "155Gd", "quadrupole_coupling_size_MHz": 101, "highest_NQR_line_MHz": 52.7}, "Gd3": {"Vzz_1e21_V_per_m2": 3.05, "asymmetry": 0.93, "isotope": "155Gd", "quadrupole_coupling_size_MHz": 93.8, "highest_NQR_line_MHz": 53.3}, "Gd4": {"Vzz_1e21_V_per_m2": -9.07, "asymmetry": 0.52, "isotope": "155Gd", "quadrupole_coupling_size_MHz": 279, "highest_NQR_line_MHz": 145}, "Co": {"Vzz_1e21_V_per_m2": 5.36, "asymmetry": 0.5, "isotope": "59Co", "quadrupole_coupling_size_MHz": 54.4, "highest_NQR_line_MHz": 11.4}, "Sb": {"Vzz_1e21_V_per_m2": 4.07, "asymmetry": 0.95, "Vzz_axis": "at 87° to its shortest bond (to Gd)", "isotope": "121Sb", "quadrupole_coupling_size_MHz": 53.4, "highest_NQR_line_MHz": 14.2}}}, "structure": {"cell": {"a": 12.084, "b": 9.003, "c": 7.922}, "sites": [["Gd", "4c", 0.0022, 0.25, 0.0529], ["Gd", "4c", 0.1933, 0.25, 0.6198], ["Gd", "4c", 0.2947, 0.25, 0.1524], ["Gd", "8d", 0.067, 0.5416, 0.3145], ["Co", "4c", 0.015, 0.25, 0.4183], ["Sb", "8d", 0.1731, 0.0083, 0.9253]], "relaxed_in": "r²SCAN+rVV10", "starting_structure": "a calculated one from the Open Quantum Materials Database"}, "ground_state": {"method": "r²SCAN+rVV10", "program": "dft", "energy_above_hull_meV_per_atom": 0, "magnetic_order": "ferrimagnetic"}, "notes_on_the_results": {"notes": ["By Löwdin's projections, Sb's p orbital along the axis of Vzz holds 1.28 electrons, and the two across it 1.29 each on average. These counts move charge from anions to cations, so they compare only between sites with like neighbours, and to about 0.03 electron. In our tests an imbalance of under 0.2 electron followed the gradient poorly.", "At Gd1, Gd2, Gd3, Gd4 and Co, a coarser mesh of k-points may change the gradient by up to a quarter, or by 0.04 × 10²¹ V/m² where it is small.", "Where the asymmetry is near 1, Vzz's sign and axis say little."]}, "run_times": {"this_property": ["r²SCAN+rVV10 single point with electric field gradients, 2 runs (32 atoms, spin-polarised): 3.2 min (72 k-points) and 11 min (120 k-points) on 16 vCPUs.", "r²SCAN+rVV10 single point (32 atoms, 96 k-points, spin-polarised): 7.4 min on 16 vCPUs (AMD EPYC).", "Together these used 5.7 vCPU-hours."]}}